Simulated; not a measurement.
{"material": "amorphous SiO₂/largely crystalline HfO₂ with an oxide layer of 75% Al and 25% V", "family": "dipole layers between amorphous silica and largely crystalline hafnia", "design": {"dopant": "V", "codopant": "Al", "share": 75}, "added_cations_1e14_per_cm2": {"Al": 5.44, "V": 1.81}, "method": "Learned potentials made this structure. NEP89 quenched the two films, and PET-MAD relaxed them, and then, with every mass set to 25 u, melted the middle of the stack at 5000 K, held it at 3200 K for 4.5 ps, cooled it to 1400 K in 9 ps and then to 100 K, and relaxed it. r²SCAN at 500 eV (PAW, Γ point, dipole correction) then relaxed it for up to 12 steps, towards 0.12 eV/Å. Atoms tagged 0 stayed where the potentials put them, and those tagged 2 moved as one body. The undoped stacks' and crystalline oxides' values were calculated beforehand in the DFT code, with the same PAW files. A threshold shift is the vacuum step of a blank, which is the same stack with a layer of HfO₂, less this stack's.", "check_against_measurements": "This method missed its check: for six elements, differences between mean shifts were 0.32 V off, where 0.25 was allowed and predicting no change gives 0.44. That supports a large change's direction, and not its size. The other quantities are unchecked. Measured with Al alone, in other stacks: +40 mV for each 10¹⁴/cm² (Suarez-Segovia et al., IEEE Electron Device Letters), and +0.12 V for 0.56 nm of its oxide (Zheng et al., IEEE Transactions on Electron Devices, 2022). No measured shift was compared for V.", "limits": "There is no silicon channel, gate metal or fixed charge, and the layer was put at the interface by hand. The potentials have no explicit long-range electrostatics. PET-MAD's energies favour large dipoles more than r²SCAN's do, so it probably exaggerates differences between layers. The slab's free faces can set its gap. The melt's height is fixed by an assumed volume for each oxide, which the added thickness mostly repeats.", "note": "This is one small glass. Its step scatters from glass to glass by 0.6 to 1.2 V, depending on the layer, so only the mean of many is a prediction. A state's shares are as the DFT code divides it among the atoms, and another division would give other shares.", "zero_of_the_shifts": "The blank only adds HfO₂ to HfO₂, which should shift nothing, yet its vacuum step lies 0.26 ± 0.05 V from that of the stack with no layer, for an unknown cause. So the zero of these shifts is unsure by about that much, and those from the blank were mostly more negative than the measured ones.", "threshold_shift_of_all_cells_V": {"mean": 0.284, "standard_error": 0.077, "cells": 127, "mean_from_the_stack_with_no_layer": 0.555}, "r2SCAN": {"vacuum_step_hafnia_less_silica_eV": -2.434, "slab_gap_eV": 1.657, "highest_filled_state_shares": {"O": 0.95, "Si": 0.03, "Hf": 0.0, "Al": 0.01, "V": 0.0}, "lowest_empty_state_shares": {"O": 0.24, "Si": 0.0, "Hf": 0.02, "Al": 0.01, "V": 0.73}, "threshold_shift_V": 1.7, "largest_force_left_eV_per_angstrom": 0.107, "dopants": {"Al": {"effective_coordination_number": 4.38, "oxygen_bond_angstrom": 1.808, "share_of_its_oxygens_on_Si": 0.24, "share_of_its_oxygens_on_Hf": 0.72}, "V": {"effective_coordination_number": 4.08, "oxygen_bond_angstrom": 1.759, "share_of_its_oxygens_on_Si": 0.1, "share_of_its_oxygens_on_Hf": 0.7}}, "Si_O_Si_bridges": 43, "oxygens_on_one_Si": 10, "O_O_bonds": 0}, "structure_from_the_learned_potentials": {"cell_angstrom": [10.5, 10.5, 29.0], "elements": "O O Si O O O O O O O Si O O O Si Si O O Si Si O O Si Si O O Si O Si Si O Si Si Si Si Si O Si Si O Si O Si O O O O O Si O O O O O O Si O O O O O O O Si O O Si O O O O O O Hf Hf Hf O O O Hf O O O O O Hf O O O Hf Hf Hf O O O Hf O O O O O Hf O O O O O O O Hf O O O O Hf O Hf O O Hf Hf O O O Hf O O O O O Hf O Hf Hf Hf Hf O Hf O O O Hf O Hf O O O Al Al O O O Al O V Al O O Al O O O O V Al O", "tags": "1010001011010010111101101000001110001111111110101111000010000010000101112211222121112211111212222121121221212212111112122111222222211112111222211111111111111111111111", "positions_angstrom": [[8.311, 8.891, 10.045], [10.096, 2.97, 6.157], [1.475, 9.798, 11.324], [10.276, 7.886, 8.281], [8.275, 9.634, 7.637], [0.673, 5.413, 7.399], [8.008, 4.166, 10.548], [6.567, 9.819, 5.492], [1.164, 6.404, 9.87], [0.959, 0.695, 12.025], [7.968, 6.648, 6.506], [4.914, 6.798, 15.427], [10.433, 0.871, 7.702], [6.603, 4.826, 8.498], [7.305, 8.134, 11.086], [10.237, 1.318, 6.147], [4.415, 4.685, 13.464], [8.963, 0.642, 16.285], [9.909, 1.219, 12.293], [1.52, 5.0, 10.597], [8.426, 7.992, 5.65], [3.575, 2.594, 11.229], [5.256, 5.797, 12.513], [3.906, 7.888, 8.056], [4.297, 7.026, 11.99], [9.047, 0.356, 5.523], [1.273, 0.52, 8.533], [5.052, 3.951, 6.677], [8.095, 9.594, 6.024], [8.754, 8.41, 8.589], [5.592, 4.853, 11.201], [4.32, 8.434, 11.172], [3.103, 2.764, 9.718], [2.573, 0.771, 5.993], [4.541, 2.48, 7.128], [5.128, 10.182, 6.158], [3.048, 9.391, 11.628], [1.772, 5.467, 16.268], [9.606, 8.766, 12.77], [5.567, 0.319, 16.574], [6.791, 5.122, 10.112], [5.898, 8.928, 11.372], [0.399, 7.982, 15.466], [2.493, 4.257, 9.51], [2.23, 4.974, 12.027], [2.347, 10.496, 7.429], [9.589, 2.12, 13.595], [4.578, 6.407, 7.908], [9.412, 3.453, 10.186], [0.121, 4.236, 10.878], [7.014, 6.693, 10.442], [9.414, 1.967, 10.9], [7.896, 7.128, 8.075], [5.435, 1.147, 6.839], [3.135, 2.264, 6.331], [9.962, 4.317, 7.12], [9.131, 10.321, 12.677], [4.354, 2.448, 8.734], [2.32, 7.533, 7.818], [6.473, 6.124, 6.149], [8.878, 5.3, 6.396], [1.109, 0.936, 5.312], [4.135, 8.35, 9.572], [0.96, 6.769, 8.293], [9.624, 3.639, 8.566], [4.681, 8.892, 7.043], [5.628, 5.337, 7.3], [1.85, 1.827, 9.268], [3.78, 10.468, 5.233], [0.481, 8.634, 11.905], [1.465, 6.739, 15.343], [1.166, 9.914, 9.719], [5.792, 5.715, 21.756], [7.047, 2.213, 23.337], [7.359, 4.608, 17.626], [8.685, 0.768, 18.55], [8.515, 5.717, 21.943], [5.793, 2.213, 21.755], [5.755, 0.464, 23.712], [6.097, 9.278, 19.649], [5.753, 7.47, 23.712], [9.972, 0.711, 20.164], [2.061, 1.446, 18.594], [7.464, 6.63, 16.504], [0.5, 3.965, 23.704], [9.631, 7.465, 22.23], [9.899, 8.074, 14.209], [9.86, 7.522, 19.948], [7.112, 0.606, 19.796], [4.464, 4.975, 15.59], [0.868, 2.475, 19.761], [7.049, 9.212, 23.337], [1.856, 4.304, 19.531], [3.267, 2.216, 21.952], [5.795, 9.21, 21.754], [9.63, 3.965, 22.229], [0.501, 0.464, 23.704], [0.879, 2.222, 15.925], [8.517, 9.214, 21.944], [4.453, 3.993, 20.171], [6.475, 6.334, 13.429], [4.379, 7.468, 22.242], [3.12, 5.631, 17.182], [8.196, 7.463, 23.76], [2.942, 3.965, 23.764], [4.594, 7.093, 20.165], [5.754, 3.967, 23.712], [2.856, 0.752, 16.155], [8.194, 3.965, 23.756], [1.792, 9.214, 23.337], [9.894, 3.902, 20.176], [0.5, 7.465, 23.704], [8.277, 7.952, 12.356], [4.555, 0.519, 20.083], [3.529, 5.605, 19.208], [6.156, 4.043, 16.105], [5.927, 2.482, 19.642], [0.543, 5.709, 21.748], [6.999, 1.524, 15.143], [1.793, 5.713, 23.336], [7.048, 5.715, 23.337], [2.371, 4.295, 15.302], [7.527, 9.553, 17.741], [4.778, 2.211, 18.008], [9.63, 0.466, 22.231], [3.265, 9.218, 21.951], [2.941, 0.466, 23.767], [3.265, 5.717, 21.95], [0.54, 2.213, 21.75], [8.196, 0.464, 23.759], [4.381, 0.466, 22.243], [2.137, 9.561, 18.219], [8.534, 7.606, 17.923], [3.823, 0.342, 18.121], [0.917, 8.831, 19.605], [4.381, 3.967, 22.24], [1.036, 9.443, 15.609], [0.917, 0.324, 16.98], [7.138, 7.488, 19.569], [0.542, 9.21, 21.749], [8.513, 2.214, 21.943], [1.794, 2.214, 23.336], [2.939, 7.465, 23.765], [0.209, 5.608, 19.509], [5.504, 5.547, 18.282], [7.024, 4.265, 19.684], [2.582, 2.277, 13.624], [5.834, 2.252, 16.459], [8.69, 2.067, 15.075], [8.946, 5.652, 18.39], [6.987, 8.959, 15.082], [10.132, 2.223, 18.119], [6.191, 5.962, 19.95], [4.296, 2.701, 15.522], [2.645, 2.293, 15.272], [10.355, 3.367, 16.787], [10.121, 7.564, 16.803], [1.821, 6.986, 19.399], [6.557, 7.154, 15.011], [8.832, 3.575, 16.036], [7.264, 2.408, 17.9], [0.61, 4.884, 17.233], [4.805, 9.131, 18.291], [7.109, 10.331, 16.036], [3.195, 3.637, 12.549], [10.099, 9.688, 18.249]]}, "structure_after_r2SCAN": {"cell_angstrom": [10.5, 10.5, 29.0], "elements": "O O Si O O O O O O O Si O O O Si Si O O Si Si O O Si Si O O Si O Si Si O Si Si Si Si Si O Si Si O Si O Si O O O O O Si O O O O O O Si O O O O O O O Si O O Si O O O O O O Hf Hf Hf O O O Hf O O O O O Hf O O O Hf Hf Hf O O O Hf O O O O O Hf O O O O O O O Hf O O O O Hf O Hf O O Hf Hf O O O Hf O O O O O Hf O Hf Hf Hf Hf O Hf O O O Hf O Hf O O O Al Al O O O Al O V Al O O Al O O O O V Al O", "tags": "1010001011010010111101101000001110001111111110101111000010000010000101112211222121112211111212222121121221212212111112122111222222211112111222211111111111111111111111", "positions_angstrom": [[8.311, 8.916, 10.037], [10.096, 2.97, 6.157], [1.452, 9.828, 11.317], [10.276, 7.886, 8.281], [8.275, 9.634, 7.637], [0.673, 5.413, 7.399], [8.05, 4.255, 10.56], [6.567, 9.819, 5.492], [1.13, 6.402, 9.868], [0.944, 0.741, 11.989], [7.968, 6.648, 6.506], [4.929, 7.0, 15.29], [10.433, 0.871, 7.702], [6.603, 4.826, 8.498], [7.282, 8.186, 11.066], [10.237, 1.318, 6.147], [4.427, 4.79, 13.399], [8.913, 0.868, 16.125], [9.897, 1.275, 12.223], [1.516, 5.001, 10.569], [8.426, 7.992, 5.65], [3.613, 2.635, 11.208], [5.266, 5.872, 12.433], [3.906, 7.888, 8.056], [4.283, 7.08, 11.937], [9.047, 0.356, 5.523], [1.273, 0.52, 8.533], [5.052, 3.951, 6.677], [8.095, 9.594, 6.024], [8.754, 8.41, 8.589], [5.59, 4.882, 11.158], [4.304, 8.5, 11.148], [3.104, 2.77, 9.703], [2.573, 0.771, 5.993], [4.541, 2.48, 7.128], [5.128, 10.182, 6.158], [3.03, 9.44, 11.619], [1.752, 5.674, 16.118], [9.561, 8.843, 12.771], [5.545, 0.544, 16.418], [6.807, 5.161, 10.092], [5.881, 8.988, 11.357], [0.395, 8.155, 15.402], [2.493, 4.262, 9.483], [2.248, 5.042, 11.984], [2.347, 10.496, 7.429], [9.602, 2.25, 13.477], [4.578, 6.407, 7.908], [9.412, 3.472, 10.171], [0.157, 4.182, 10.877], [6.979, 6.744, 10.429], [9.371, 1.965, 10.824], [7.896, 7.128, 8.075], [5.435, 1.147, 6.839], [3.135, 2.264, 6.331], [9.962, 4.317, 7.12], [9.108, 10.401, 12.665], [4.354, 2.448, 8.734], [2.32, 7.533, 7.818], [6.473, 6.124, 6.149], [8.878, 5.3, 6.396], [1.109, 0.936, 5.312], [4.123, 8.394, 9.557], [0.96, 6.769, 8.293], [9.624, 3.639, 8.566], [4.681, 8.892, 7.043], [5.628, 5.337, 7.3], [1.858, 1.815, 9.287], [3.78, 10.468, 5.233], [0.461, 8.686, 11.955], [1.464, 6.937, 15.175], [1.138, 9.909, 9.715], [5.801, 5.987, 21.584], [7.056, 2.485, 23.166], [7.358, 4.829, 17.46], [8.651, 1.024, 18.385], [8.524, 5.989, 21.771], [5.802, 2.486, 21.584], [5.764, 0.736, 23.54], [6.067, 9.498, 19.472], [5.762, 7.742, 23.54], [9.959, 0.972, 19.992], [2.009, 1.666, 18.448], [7.504, 6.865, 16.326], [0.509, 4.238, 23.532], [9.64, 7.738, 22.059], [9.774, 8.194, 14.249], [9.841, 7.779, 19.789], [7.091, 0.831, 19.631], [4.45, 5.19, 15.476], [0.836, 2.738, 19.582], [7.058, 9.484, 23.166], [1.845, 4.564, 19.342], [3.276, 2.488, 21.78], [5.804, 9.482, 21.582], [9.638, 4.237, 22.058], [0.51, 0.737, 23.533], [0.863, 2.427, 15.804], [8.526, 9.486, 21.772], [4.45, 4.269, 20.003], [6.484, 6.416, 13.338], [4.388, 7.74, 22.07], [3.081, 5.888, 17.042], [8.205, 7.736, 23.589], [2.95, 4.238, 23.592], [4.615, 7.38, 19.999], [5.762, 4.24, 23.541], [2.828, 0.947, 16.01], [8.203, 4.238, 23.584], [1.801, 9.486, 23.165], [9.891, 4.186, 20.013], [0.508, 7.737, 23.533], [8.243, 8.024, 12.348], [4.536, 0.781, 19.913], [3.513, 5.886, 19.049], [6.136, 4.262, 15.962], [5.881, 2.716, 19.462], [0.552, 5.982, 21.576], [6.956, 1.75, 14.981], [1.802, 5.985, 23.164], [7.057, 5.988, 23.165], [2.361, 4.479, 15.192], [7.495, 9.769, 17.566], [4.728, 2.454, 17.838], [9.639, 0.738, 22.06], [3.274, 9.49, 21.78], [2.949, 0.738, 23.595], [3.274, 5.989, 21.778], [0.548, 2.485, 21.578], [8.205, 0.736, 23.587], [4.39, 0.738, 22.071], [2.099, 9.793, 18.047], [8.519, 7.844, 17.755], [3.774, 0.579, 17.951], [0.876, 9.093, 19.431], [4.39, 4.24, 22.068], [0.992, 9.643, 15.443], [0.873, 0.529, 16.795], [7.136, 7.726, 19.393], [0.551, 9.483, 21.578], [8.522, 2.487, 21.771], [1.803, 2.487, 23.164], [2.948, 7.738, 23.593], [0.202, 5.873, 19.31], [5.482, 5.802, 18.113], [7.001, 4.495, 19.501], [2.5, 2.425, 13.52], [5.811, 2.473, 16.298], [8.642, 2.279, 14.906], [8.914, 5.895, 18.238], [6.944, 9.178, 14.917], [10.065, 2.505, 17.973], [6.183, 6.2, 19.774], [4.288, 2.898, 15.35], [2.631, 2.496, 15.15], [10.324, 3.589, 16.607], [10.262, 7.754, 16.833], [1.816, 7.258, 19.27], [6.572, 7.347, 14.848], [8.802, 3.788, 15.862], [7.216, 2.628, 17.733], [0.576, 5.098, 17.065], [4.769, 9.379, 18.119], [7.072, 10.543, 15.874], [3.246, 3.732, 12.471], [10.047, 9.95, 18.076]]}, "run_times": ["melt and quench of 2 cells with the learned potential PET-MAD, 64 runs (166 atoms): 2,394 to 5,449 s each on 4 vCPUs (AMD EPYC, Intel Xeon).", "r²SCAN relaxation, 128 runs (166 atoms): 111 to 646 s each on 16 vCPUs (AMD EPYC, Intel Xeon).", "HSE06 single point, 4 runs (166 atoms): 408 to 1,117 s each on 16 vCPUs (AMD EPYC, Intel Xeon)."]}